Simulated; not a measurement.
{"formula": "MgNi2P", "space_group": "Cmcm", "property": "orbital make-up of the electronic states", "method": {"name": "r²SCAN, with Löwdin's projections of the states", "program": "our DFT code", "known_error": "In our tests on 61 crystals, our DFT code and VASP agreed within 0.05 eV on a centre and 1 point on a share nine times in ten, but another choice of orbitals often changes a share by 10 to 60% of itself, and typically moves a centre by 0.1 eV, or by 0.3 for an early metal's d and 0.7 for a metal's p."}, "notes": ["Our DFT code projects the states on free atoms' orbitals, made orthogonal by Löwdin's method, and our own script averages over energy, so counts and shares are approximate.", "A shell's centre is the mean energy of the middle 80% of its filled states, over all its element's atoms, and its marks are the means around their 10% and 90% points. Its count includes its share of the bonds, so a formally empty shell has one too.", "Energies are from the Fermi level, and states are counted down to −12 eV, or −17 for P 3p. A shell may have gaps between its marks, so its centre is a mean and needn't be a level. Weight in a distant band can pull a mark far out, and the centre too.", "Densities of states are of both spins, and are converged to about 5%, except beside narrow peaks and in dips. Those at the Fermi level are averaged over about 0.1 eV, so beside a steep edge they take in its tail.", "The rest of the states lies in shells that aren't named, such as most elements' outer s, or in no orbital, as between the atoms. Most metals' empty p shells aren't projected on, so their neighbours' counts and shares take in part of that weight."], "caution": "The crystal's structure or ground state is in some doubt; see the notes after the results.", "structure": {"cell": {"a": 3.443, "b": 9.284, "c": 6.407}, "sites": [["Mg", "4c", 0, 0.0439, 0.25], ["Ni", "8f", 0, 0.3461, 0.0556], ["P", "4c", 0, 0.7648, 0.25]], "relaxed_in": "r²SCAN", "starting_structure": "a calculated one from the Alexandria database"}, "values": {"filled_shells": {"Ni 3d": {"electrons_per_atom": 8.9, "centre_eV": -2.29, "lower_mark_eV": -4.2, "upper_mark_eV": -1.1}, "P 3p": {"electrons_per_atom": 4.1, "centre_eV": -5.47, "lower_mark_eV": -7.4, "upper_mark_eV": -1.6}}, "states_at_the_fermi_level_per_eV_per_atom": 0.49, "mean_states_per_eV_per_atom_in_ranges_from_the_fermi_level": {"−1.5 to 0 eV": 0.86, "−0.3 to 0 eV": 0.49, "0 to 0.3 eV": 0.37, "0 to 1.5 eV": 0.36}, "shares_at_the_fermi_level_percent": {"Ni 3d": 57, "P 3p": 23, "the rest": 20}, "states_at_the_fermi_level_per_eV_per_atom_of_its_element": {"Ni 3d": 0.56, "P 3p": 0.45}}, "ground_state": {"method": "r²SCAN", "program": "our DFT code", "energy_above_hull_meV_per_atom": 37, "magnetic_order": "none"}, "notes_on_the_results": {"notes": ["Within 1.5 eV of the Fermi level the density of states, per eV and atom and averaged over about 0.1 eV, is highest (1.91) at −1.35 eV. It stays above half of that from −2.28 to −1.02 eV, which reaches beyond those 1.5 eV. Within 1.5 eV of the Fermi level it is lowest (0.27) at +0.45 eV.", "The remaining notes are on the crystal's structure and ground state.", "The crystal lies 37 meV per atom above another structure of this formula, one from the Materials Project in space group Pnma."]}, "run_times": {"this_property": ["Our DFT code, r²SCAN single point with density of states (8 atoms, 726 k-points, 4,000-point k-mesh for the density of states): 19 s on 16 vCPUs (AMD EPYC)."]}}